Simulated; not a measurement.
{"formula": "RbAuSe2", "space_group": "P4/mbm", "property": "Mössbauer parameters", "of": {"nucleus": "197Au"}, "method": {"name": "r²SCAN+rVV10", "program": "dft", "known_error": "Those of linear gold(I) were 11 to 38% too small, and those of square-planar gold(III) up to 1.9 mm/s off, most of all where the measured one is near zero."}, "notes": ["Spin–orbit coupling is left out, which can move the gradients at and beside Au. In our tests it moved some heavy elements' by next to nothing, and Bi's in Bi₂Se₃ by over half.", "The remaining notes are on the crystal's structure and ground state.", "The gap in r²SCAN+rVV10 is typically 20 to 30% too narrow, by our tests."], "caution": "The crystal's structure or ground state is in some doubt; see the notes after the results.", "structure": {"cell": {"a": 7.891, "c": 3.706}, "sites": [["Rb", "2a", 0, 0, 0], ["Au", "2d", 0, 0.5, 0], ["Se", "4h", 0.1488, 0.6488, 0.5]], "relaxed_in": "r²SCAN+rVV10", "starting_structure": "a calculated one, made by putting other elements into a structure from the Materials Project or the Crystallography Open Database and relaxing it with the learned potential PET-OMat"}, "values": {"sites": {"Au": {"isomer_shift_mm_per_s": null, "quadrupole_splitting_mm_per_s": 2.31, "Vzz_1e21_V_per_m2": 21.2, "asymmetry": 0.44, "Vzz_axis": "at right angles to c"}}}, "ground_state": {"method": "r²SCAN+rVV10", "program": "dft", "energy_above_hull_meV_per_atom": 0, "magnetic_order": "none"}, "notes_on_the_results": {"notes": ["The parameters are for atoms at rest. Velocities are for the γ ray of 77.3 keV. The splitting has the sign of eQVzz, for the ground level's tabulated quadrupole moment Q of +547 mb (Stone, IAEA, INDC(NDS)-0833, 2021).", "At Au the isomer shift comes out as +2.23 mm/s.", "By Löwdin's projections in the DFT code, Au's d orbitals hold 9.45 electrons, and dxy + dx²−y² − (dxz + dyz)/2 − dz² is −0.40, with z along the axis of Vzz. These counts move charge from anions to cations, so they compare only between sites with like neighbours, and to about 0.03 electron. A positive imbalance makes Vzz more positive, but uneven p orbitals, which aren't counted, often outweigh it.", "The isomer shift is against a source in Pt, from the density at the nucleus by a straight line that is fitted to the measured shifts of 12 sites. It misses those by nearly a fifth of their range, so the shift isn't given as a value.", "The remaining notes are on the crystal's structure and ground state.", "Learned potentials relaxed some other structures of this formula and put them higher, and DFT didn't calculate them, so one may still be lower."]}, "run_times": {"this_property": ["r²SCAN+rVV10 single point with electric field gradients (8 atoms, 160 k-points): 21 s on 4 vCPUs (Intel Xeon).", "r²SCAN+rVV10 single point (8 atoms, 160 k-points): 18 s on 4 vCPUs (Intel Xeon).", "Together these used 2.6 vCPU-minutes."]}}